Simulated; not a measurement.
{"formula": "Ba2BiTaO6", "space_group": "C2/m", "property": "orbital make-up of the electronic states", "method": {"name": "r²SCAN, with Löwdin's projections of the states", "program": "our DFT code", "known_error": "In our tests on 61 crystals, our DFT code and VASP agreed within 0.05 eV on a centre and 1 point on a share nine times in ten, but another choice of orbitals often changes a share by 10 to 60% of itself, and typically moves a centre by 0.1 eV, or by 0.3 for an early metal's d and 0.7 for a metal's p."}, "notes": ["Our DFT code projects the states on free atoms' orbitals, made orthogonal by Löwdin's method, and our own script averages over energy, so counts and shares are approximate.", "A shell's centre is the mean energy of the middle 80% of its filled states, over all its element's atoms, and its marks are the means around their 10% and 90% points. Its count includes its share of the bonds, so a formally empty shell has one too.", "What a shell has below the lowest energy that is counted, as in the 2s bands of N, O and F, is left out, so its count can be short.", "Energies are from the valence-band top, and states are counted down to −12 eV, or −17 for Ba 5p and Bi 6s. A shell may have gaps between its marks, so its centre is a mean and needn't be a level. Weight in a distant band can pull a mark far out, and the centre too.", "The shares of the highest filled and the lowest empty state are means over any states that are degenerate with them. Those within 0.3 eV can differ, since a flatter band nearby can outweigh that state.", "The rest of the states lies in shells that aren't named, such as most elements' outer s, or in no orbital, as between the atoms. Most metals' empty p shells aren't projected on, so their neighbours' counts and shares take in part of that weight.", "The empty d shell of Ba is projected on for the shares, and not for the counts.", "The d shell of Ba is wide enough to take in part of the neighbours' states, so its weight in the filled states can be too high.", "These states are calculated without spin–orbit coupling, which would split Ba 5p, Bi 6p and Ta 5d.", "The remaining notes are on the crystal's structure and ground state.", "With spin–orbit coupling a gap in r²SCAN is usually too narrow, so it needn't be nearer the real one than the gap without."], "structure": {"cell": {"a": 10.462, "b": 6.046, "c": 6.109, "beta": 125.29}, "sites": [["Ba", "4i", 0.2489, 0, 0.7442], ["Bi", "2a", 0, 0, 0], ["Ta", "2d", 0, 0.5, 0.5], ["O", "4i", 0.2712, 0, 0.2072], ["O", "8j", 0.0347, 0.2678, 0.3073]], "relaxed_in": "r²SCAN", "starting_structure": "a calculated one from the Materials Project"}, "values": {"filled_shells": {"Ba 5p": {"electrons_per_atom": 5.9, "centre_eV": -11.91, "lower_mark_eV": -12.1, "upper_mark_eV": -11.2}, "Bi 6s": {"electrons_per_atom": 1.8, "centre_eV": -8.44, "lower_mark_eV": -10.3, "upper_mark_eV": -0.6}, "Bi 6p": {"electrons_per_atom": 1.3, "centre_eV": -4.78, "lower_mark_eV": -5.6, "upper_mark_eV": -2.6}, "Ta 5d": {"electrons_per_atom": 2.4, "centre_eV": -4.35, "lower_mark_eV": -5.5, "upper_mark_eV": -3.3}, "O 2p": {"electrons_per_atom": 5.1, "centre_eV": -2.93, "lower_mark_eV": -5.1, "upper_mark_eV": -1.5}}, "shares_within_0.3_eV_of_the_valence_band_top_percent": {"O 2p": 74, "Bi 6s": 20, "Ta 5d": 1, "Bi 6p": 1, "the rest": 4}, "shares_within_0.3_eV_of_the_conduction_band_bottom_percent": {"Ta 5d": 39, "Bi 6p": 27, "Ba 5d": 14, "O 2p": 10, "the rest": 10}, "shares_of_the_highest_filled_state_percent": {"O 2p": 76, "Bi 6s": 21, "the rest": 3}, "shares_of_the_lowest_empty_state_percent": {"Ta 5d": 37, "Bi 6p": 28, "Ba 5d": 16, "O 2p": 8, "the rest": 10}}, "ground_state": {"method": "r²SCAN", "program": "our DFT code", "energy_above_hull_meV_per_atom": 10, "magnetic_order": "none"}, "notes_on_the_results": {"notes": ["The highest energy at which Ba 5p holds most of the states is −11.70 eV, and the next band begins 1.20 eV above that.", "The remaining notes are on the crystal's structure and ground state.", "Without spin–orbit coupling, a wide gap in r²SCAN of an oxide of Bi is typically within about 10% of the measured edge of absorption."]}, "run_times": {"this_property": ["Our DFT code, r²SCAN single point with density of states, 2 runs (10 atoms, 6×6×6 k-mesh, 13×13×13 k-mesh for the density of states): 19 to 22 s each on 16 vCPUs (AMD EPYC).", "Of these, the runs added for the analysis of the shells used 5.1 vCPU-minutes.", "Of these, the runs added for the analysis of the band edges used 5.9 vCPU-minutes."]}}